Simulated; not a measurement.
{"fragment": "CH3N(C)CHCH(O)N(CH)CH3", "formula": "C6H9N2O", "face": "Co(0001)", "about": "Part of a network of reactions for the thermal atomic layer deposition of Co on itself. The slab was cut from the crystal at rev-vdW-DF2's lattice (a = 2.478, c = 4.003 Å), and is 6.0 Å thick, with its lowest 50% of atoms held. It's a magnet in rev-vdW-DF2, with up to 1.7 μB on an atom, and the learned potentials that proposed its structures take no spin. In rev-vdW-DF2's tests of this slab with Cl, CO and an adatom, a finer k-mesh than the energies' moved an energy of adsorption by up to 0.02 eV (1.2%), a wider cell (where the site was the same) by 0.01 eV (0.7%), and more held layers by 0.02 eV (0.9%), where the percentages are of those energies' mean size. r²SCAN+rVV10 makes the clean slab a stronger magnet than rev-vdW-DF2 does (1.80 μB an atom against 1.67), and can stand apart on it: counted from CH₄ and H₂, it puts a C atom 0.67 eV higher, against at most 0.13 on the pure metals without spin.", "method": "Plane-wave PAW DFT. rev-vdW-DF2 made the structures and vibrations, from starts that learned potentials proposed, and r²SCAN+rVV10, optB88-vdW and RPBE are single points on those structures. optB88-vdW is close kin to rev-vdW-DF2, so their agreement shows little, and RPBE has no dispersion, so it binds large fragments too weakly. A star marks what is adsorbed. Each fragment is alone in its cell on a clean face, where a film that grows is crowded and rough. Energies are electronic, with no zero-point energy unless they say so. The slab is Co64, with its lowest 32 atoms held, in a cell of 0.85 nm² by 25 Å, with a dipole correction. Its k-mesh is 2×2 shifted for structures and 3×3 shifted for energies, which are extrapolated from a Gaussian smearing of 0.2 eV. Each energy had a search for lower electronic states. rev-vdW-DF2's also tested for a magnet, and the other methods have spin only where it found one. Free molecules and solids were relaxed in rev-vdW-DF2 too, in cells and meshes of their own, and each method has one cutoff for them and the slab. Atoms count as bonded within 1.22 times the sum of their covalent radii plus 0.1 Å, and hollows of different stacking aren't told apart. Wavenumbers are with the slab held still, so by the reduced mass the stretch of a bond to one of its atoms is too low, by up to about half where that atom is much the lighter.", "search": "The learned potential PET-MAD relaxed 112 starts, which were made by docking it at random sites. It then tried 96 changes to the lowest. Another learned potential relaxed 144 more starts. DFT relaxed 5 of the proposed structures.", "known_errors": ["Against 9 binding energies of H, O and small molecules on Ru, Rh and Ir, derived from measurements, the mean absolute error was 0.33 eV (29% of the mean size) in rev-vdW-DF2, 0.49 (43%) in r²SCAN+rVV10, 0.33 (29%) in optB88-vdW and 0.29 (25%) in RPBE. In rev-vdW-DF2, all of them were too strong. RPBE's error is mostly that of NH₃ and two alkanes, which it binds too weakly or not at all. In rev-vdW-DF2, 7 differences between them of over 0.2 eV (0.61 on average) were 25% off, and 100% had the right sign. So rev-vdW-DF2 missed our pass mark (0.2 eV and 25%, with differences under 50% off and 85% right in sign). Trends between faces are barely tested. No measured case had a halogen, a precursor or a large ligand, or was on Mo or a compound.", "A random 75 early fragments were searched again, about three times as hard and from another seed. In rev-vdW-DF2 that found a state over 0.1 eV lower (3% of a mean formation energy) in 6 of them, by at most 0.8 eV. The larger ones among them had had about 50 to 65 starts on PET-MAD, where later ones have 112."], "first_starts_that_became_something_else_on_PET-MAD": {"CH3N(C)CHC(O)N(CH)CH3* + H*": 8, "CH3N(C)CHCHO* + CH3NCH*": 5, "CH3N(C)CH(O)CHN(C)CH3* + H*": 5, "CH3N(C)CHC(O)N(C)CH3* + 2 H*": 4, "others": 16}, "formation_energy_eV": {"reaction": "6 CH4(g) + 2 NH3(g) + H2O(g) → CH3N(C)CHCH(O)N(CH)CH3* + 11.5 H2(g)", "rev-vdW-DF2": 7.35, "r²SCAN+rVV10": 8.72, "optB88-vdW": 7.39, "RPBE": 11.13, "range": "3.78 eV, 44% of their mean size (1.37 eV without RPBE)", "signs": "agree"}, "in_rev-vdW-DF2": {"bonded": "C to 3 Co (×2); N to 1 Co; C to 1 Co; O to 2 Co; H to 1 Co", "bonds_to_the_slab_Å": {"C1–Co(s)": [1.83, 1.85, 1.9], "N2–Co(s)": [2.17], "C7–Co(s)": [2.02], "O11–Co(s)": [1.98, 1.98], "C13–Co(s)": [1.96, 1.98, 2.08], "H14–Co(s)": [1.84]}, "own_bonds_Å": {"C1–N2": 1.38, "N2–C3": 1.47, "N2–C7": 1.49, "C7–C9": 1.54, "C9–O11": 1.42, "C9–N12": 1.46, "N12–C13": 1.39, "C13–H14": 1.16, "N12–C15": 1.45}, "bader_charge_e": -1.45, "bader_charges_e": {"C1": -0.08, "N2": -1.06, "C3": 0.32, "C7": 0.11, "C9": 0.82, "O11": -1.03, "N12": -1.03, "C13": 0.0, "C15": 0.35}, "work_function_eV": {"clean": 5.21, "with_it": 3.46}, "d_band_centre_of_the_bonded_atoms_when_clean_eV": -1.39, "moment_of_the_cell_μB": {"clean": 106.89, "with_it": 103.26}, "largest_move_of_a_slab_atom_Å": 0.12, "wavenumbers_cm-1": "76 108 133 141 162 183 195 245 280 296 312 338 374 385 430 492 509 530 576 593 635 700 819 879 908 943 998 1001 1020 1087 1091 1123 1162 1191 1219 1238 1315 1335 1353 1392 1408 1423 1426 1437 1455 2366 2831 2892 2920 2955 2969 2997 3012 3033", "poses_and_their_eV_above_it_on_the_structures_mesh": [["C to 3 Co (×2); N to 1 Co; C to 1 Co; O to 2 Co; H to 1 Co", 0.0], ["C to 3 Co (×2); N to 1 Co; C to 1 Co; O to 2 Co", 0.05], ["C to 3 Co (×2); N to 1 Co; C to 1 Co; O to 2 Co; H to 1 Co", 0.11], ["C to 3 Co (×2); N to 1 Co; C to 1 Co; O to 2 Co", 0.12], ["C to 3 Co (×2); N to 1 Co (×2); C to 1 Co; O to 1 Co", 0.23]], "structure_Å": "C1 0.00 0.00 1.16; N2 -0.58 -0.88 2.04; C3 -1.36 -0.43 3.20; H4 -2.21 -1.12 3.35; H5 -0.72 -0.42 4.11; H6 -1.73 0.58 3.00; C7 -0.05 -2.27 2.01; H8 -0.69 -2.89 2.65; C9 1.42 -2.29 2.49; H10 1.50 -1.80 3.49; O11 2.22 -1.58 1.56; N12 1.98 -3.62 2.61; C13 2.39 -4.23 1.44; H14 3.08 -5.10 1.75; C15 1.76 -4.39 3.82; H16 1.79 -3.73 4.70; H17 2.55 -5.15 3.92; H18 0.78 -4.91 3.81; Co(s) -1.31 -0.75 0.01; Co(s) 1.31 -0.70 0.05; Co(s) -0.02 1.48 0.08; Co(s) -0.10 -2.87 0.08; Co(s) 2.53 -2.83 0.06; Co(s) 1.19 -4.98 0.05; Co(s) 3.72 -4.99 0.03"}, "doubts": ["Some of these results are doubtful; see the notes after them."], "notes_on_the_results": {"doubts": ["It changes the cell's moment by -3.6 μB in rev-vdW-DF2, but by -1.6 in r²SCAN+rVV10, so their magnetic states may differ."]}, "run_times": ["a search for a fragment's poses with the learned potential PET-MAD (82 atoms): 1,335 s on 16 vCPUs (Intel Xeon).", "relaxations with a learned potential, and not DFT (82 atoms): 34 s on one shared H100.", "rev-vdW-DF2 relaxation of a slab, 6 runs (64 to 82 atoms): 82 to 472 s each on 16 vCPUs (AMD EPYC, Intel Xeon).", "rev-vdW-DF2 single point on a slab, with a search for lower electronic states, 3 runs (64 to 82 atoms): 125 to 431 s each on 16 vCPUs (AMD EPYC, Intel Xeon).", "r²SCAN+rVV10 single point on a slab, with a search for lower electronic states, 2 runs (64 to 82 atoms): 301 to 768 s each on 16 vCPUs (AMD EPYC, Intel Xeon).", "optB88-vdW single point on a slab, with a search for lower electronic states, 2 runs (64 to 82 atoms): 136 to 360 s each on 16 vCPUs (AMD EPYC).", "RPBE single point on a slab, with a search for lower electronic states, 2 runs (64 to 82 atoms): 103 to 207 s each on 16 vCPUs (AMD EPYC, Intel Xeon).", "rev-vdW-DF2 force constants of an adsorbate by finite differences in the DFT code, 3 runs (82 atoms): 895 to 2,451 s each on 16 vCPUs (AMD EPYC, Intel Xeon)."]}